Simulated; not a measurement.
{"formula": "Sc4Pt7Ga6", "space_group": "Im-3m", "property": "relaxed structure and formation energy", "method": {"name": "r²SCAN", "program": "our DFT code", "known_error": "On alloys and other crystals with few anions or none in our tests, it missed measured formation enthalpies by 0.05 eV per atom and volumes by 1.5% on average. Its competing phases and elements may have used any of our builds. Put on one zero, their energies agreed within 0.13 meV per atom in nine of ten, but about one magnetic run in fifty ended in another state."}, "notes": ["A learned potential took the relaxation's first steps, and DFT finished it. No distortion of lower symmetry was looked for, except any that an order of spins or orbitals brings, so the crystal may be unstable against one.", "The values with spin–orbit coupling rest on a further run, with no atom moved. All the others leave it out. In our tests on six compounds, our DFT code and VASP differed by 0.01 eV per atom on average in the coupling's effect on the formation energy.", "The hull is built from a list of measured and predicted phases of these elements, in the same method. Most of those were relaxed by a learned potential and then loosely by DFT, which in a few left the potential's cell as it was.", "In our tests the cohesive energies of 22 transition metals missed by 0.4 eV per atom on average, and a compound carries its elements' errors in proportion.", "The states at the Fermi level are averaged over about 0.1 eV.", "A label such as Pt1 counts that element's sites, in the structure's order.", "The formation energy is relative to hcp Sc (ferromagnetic in r²SCAN, unlike the real metal; the moments lower that metal by about 40 meV per Sc atom), fcc Pt and α-Ga.", "Our list of phases has no other structure of this formula, so none was compared."], "structure": {"cell": {"a": 8.234}, "sites": [["Sc", "8c", 0.25, 0.25, 0.25], ["Pt", "2a", 0, 0, 0], ["Pt", "12d", 0.25, 0, 0.5], ["Ga", "12e", 0.3112, 0, 0]], "relaxed_in": "r²SCAN", "before_relaxation": {"source": "a calculated one from the Alexandria database", "space_group": "Im-3m", "cell": {"a": 8.295}, "sites": [["Sc", "8c", 0.25, 0.25, 0.25], ["Pt", "2a", 0, 0, 0], ["Pt", "12d", 0.25, 0, 0.5], ["Ga", "12e", 0.3103, 0, 0]]}}, "values": {"formation_energy_eV_per_atom": -1.093, "energy_above_hull_meV_per_atom": 0, "cohesive_energy_eV_per_atom": 5.38, "band_gap_eV": 0.0, "states_at_fermi_level_per_eV_per_atom": 0.28, "unenhanced_sommerfeld_coefficient_mJ_per_K2_per_mol_of_atoms": 0.67, "density_g_per_cm3": 11.68, "volume_Å3_per_atom": 16.42, "magnetic_order": "none", "formation_energy_with_spin_orbit_eV_per_atom": -1.078, "band_gap_with_spin_orbit_eV": 0.0, "states_at_fermi_level_with_spin_orbit_per_eV_per_atom": 0.27, "dimensions_of_bonding": 3, "is_polar": false, "nearest_neighbours_Å": {"Pt–Ga": 2.56, "Sc–Pt": 2.91}, "neighbours": {"Sc": "6 Pt at 2.91 Å and 6 Ga at 2.95 Å [distorted cuboctahedron]", "Pt1": "6 Ga at 2.56 Å [octahedron]", "Pt2": "4 Ga at 2.58 Å, 4 Pt at 2.91 Å and 4 Sc at 2.91 Å [cuboctahedron]", "Ga": "5 Pt (1 at 2.56 and 4 at 2.58 Å) and 4 Sc at 2.95 Å"}, "shortest_distances_of_other_pairs_Å": {"Ga–Ga": 3.11}, "lowest_mixture_of_other_formulas": [{"formula": "ScPt3Ga2", "space_group": "P6_3/mmc", "share_of_atoms": 0.471, "formation_energy_eV_per_atom": -1.0, "structure_is_by_analogy": true}, {"formula": "ScPtGa", "space_group": "Pnma", "share_of_atoms": 0.471, "formation_energy_eV_per_atom": -1.152, "structure_is_from": "the Materials Project"}, {"formula": "PtGa2", "space_group": "Fm-3m", "share_of_atoms": 0.059, "formation_energy_eV_per_atom": -0.63, "structure_is_from": "the Materials Project"}], "energy_above_that_mixture_meV_per_atom": -43}, "notes_on_the_results": {"notes": ["The relaxed crystal is itself among the listed phases, one from Alexandria.", "No lower state came from starting with parallel or opposed spins.", "Its electrons could fill whole bands, but these overlap the next by at least 0.82 eV."]}, "run_times": {"relaxation_and_ground_state": ["The learned potential PET-MAD, first guess at the structure, which DFT may not use (17 atoms): 10 s on 4 vCPUs (Intel Xeon).", "Our DFT code, r²SCAN single point, 7 runs (17 atoms): from 9 s (5×5×5 k-mesh, light settings) to 16 s (7×7×7 k-mesh) on 4 vCPUs (AMD EPYC), summing to 90 s.", "Our DFT code, r²SCAN single point, 3 runs (spin-polarised, light settings): from 13 s (17 atoms, 5×5×5 k-mesh) to 20 s (34 atoms, 54 k-points) on 16 vCPUs (AMD EPYC), summing to 47 s.", "Our DFT code, r²SCAN relaxation (17 atoms, 6×6×6 k-mesh, 4 steps): 9 s on 16 vCPUs (AMD EPYC).", "Our DFT code, r²SCAN single point with band energies (17 atoms, 6×6×6 k-mesh, bands at 47 k-points): 9 s on 16 vCPUs (AMD EPYC).", "Our DFT code, r²SCAN single point with density of states (17 atoms, 4×4×4 k-mesh, 8×8×8 k-mesh for the density of states): 21 s on 4 vCPUs (AMD EPYC).", "Our DFT code, r²SCAN+SOC single point with density of states (17 atoms, 4×4×4 k-mesh, 8×8×8 k-mesh for the density of states): 25 s on 16 vCPUs (AMD EPYC).", "Together these used 32 vCPU-minutes."]}}